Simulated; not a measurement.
{"molecule": "MoMe(CO)2", "what": "The cross section and rate for the ionisation of dicarbonyl(methyl)molybdenum by electrons, with its polarisability, in the gas", "formula": "C3H3MoO2", "ligands": {"Me": "methyl", "CO": "carbonyl"}, "about": "Each species is calculated as one molecule in vacuum, in its lowest form found. Molecules are chosen to fill series, and some have never been made.", "series": ["The ions of MMe(CO)2, in the gas", "The ions of Mo(CO)2X, in the gas", "The ions of MoMe(CO)ₙ, in the gas"], "method": {"structure": "The lowest form found of the neutral, a doublet, from starts that the learned potential OrbMol-v2 proposed. It was relaxed in ωB97X-D3(BJ), in PySCF.", "cross_section": "The binary-encounter-Bethe (BEB) model of Kim and Rudd (Phys. Rev. A 50, 3954), a formula with no fitted constant, on the binding and kinetic energies of Hartree–Fock orbitals from PySCF 2.15.1. Those are in def2-TZVP. The level with the largest share (65%) of the orbital that ωB97X-D3(BJ)'s ion lacks is moved to ωB97M-V's vertical ionisation energy, as is any that lies above that, and the others keep Hartree–Fock's energies, which are often too deep. The rates depend strongly on those levels, so they're rougher than the peak. It's the total over all the ions that a collision gives, but leaves out excitation followed by autoionisation. Orbitals of like energies are listed together. Atoms beyond Ne have that basis uncontracted, and SBKJC core potentials, after Huo and Kim (Chem. Phys. Lett. 319, 576). Ionisation from those cores is left out.", "on_G₀W₀'s_levels": "The same sum, on ωB97X-D3(BJ)'s orbitals in that basis, with their binding energies from PySCF's G₀W₀ (density-fitted, by analytic continuation), and with no level moved. Each estimates a band of the photoelectron spectrum, without spin–orbit coupling, though beyond about 20 eV a real band often breaks up into satellites. Levels that DFT puts deeper than 40 eV only keep DFT's energies, and are marked so. A level's make-up is Löwdin's, in the free atoms' orbitals. Each spin has levels of its own, which only roughly stand for the ion's multiplets.", "dipole_and_polarisability": "ωB97M-V without its VV10 term, in PySCF, with all electrons in x2c-TZVPPall and diffuse functions. The polarisability is the electronic part alone, from the dipole in small static fields."}, "checks_against_measurements": ["On 1 measured peak cross section of a transition metal's compound, BEB on Hartree–Fock's levels is off by 0.30 Å² (2.0%), but that is too few to judge. BEB on G₀W₀'s levels is off by 9.7%.", "The rates, and the cross sections away from the peak, aren't checked.", "On 23 measured first photoelectron bands of transition metals' compounds (mostly closed shells), G₀W₀ is off by a mean of 0.25 eV (2.6%) and at most 0.7 eV, which passes the limit of 5% that was set beforehand. Their deeper levels aren't checked.", "On 16 measured polarisabilities (of hydrides, halides, three metallocenes and OsO4), ωB97M-V is off by a mean of 0.31 Å³ (3.6%), which passes the limit of 6% that was set beforehand, as do its trends. It had no case like this one, so this counts as unchecked."], "vertical_ionisation_energy_eV": {"ωB97M-V": 7.39, "PBE0-D3(BJ)": 7.48, "r²SCAN-D4": 7.5, "B2GP-PLYP-D3(BJ)": 7.62, "CCSD(T)": 7.54}, "Hartree–Fock_orbitals_[binding_eV,kinetic_eV,electrons]": [[8.2, 44.3, 2, "moved to the ionisation energy"], [8.8, 48.2, 1], [9.2, 46.7, 1], [9.6, 49.4, 1], [10.7, 34.6, 2], [14.6, 26.1, 4], [15.7, 54.4, 3], [16.3, 47.6, 1], [16.7, 51.4, 5], [17.1, 51.0, 1], [17.6, 50.6, 2], [20.8, 69.5, 2], [21.4, 64.2, 2], [24.5, 33.2, 2], [39.8, 76.8, 4], [49.0, 49.7, 2], [50.6, 49.1, 4], [81.2, 32.6, 2], [307.4, 436.1, 6], [560.9, 794.4, 4]], "BEB_cross_section_Å²": {"8 eV": 0.131, "10 eV": 0.728, "12 eV": 1.64, "15 eV": 2.98, "20 eV": 5.72, "30 eV": 9.94, "50 eV": 13.4, "70 eV": 14.3, "100 eV": 14.1, "200 eV": 11.5, "500 eV": 6.92, "1000 eV": 4.24}, "its_peak": {"eV": 78, "Å²": 14.4}, "BEB_rate_coefficient_for_Maxwellian_electrons_m³_per_s": {"kT = 2 eV": {"value": 8.7e-16, "with_the_methods'_highest_and_lowest_ionisation_energies": [7.9e-16, 8.7e-16]}, "kT = 3 eV": {"value": 4.9e-15, "with_the_methods'_highest_and_lowest_ionisation_energies": [4.6e-15, 4.9e-15]}, "kT = 5 eV": {"value": 2.4e-14, "with_the_methods'_highest_and_lowest_ionisation_energies": [2.3e-14, 2.4e-14]}, "kT = 10 eV": {"value": 1.1e-13, "with_the_methods'_highest_and_lowest_ionisation_energies": [1e-13, 1.1e-13]}}, "on_G₀W₀'s_levels": {"G₀W₀_levels_[binding_eV,kinetic_eV,electrons,make-up]": [[7.3, 47.9, 1, "67% Mo 4d"], [7.8, 49.1, 2, "73% Mo 4d"], [8.0, 48.7, 1, "65% Mo 4d, 22% O 2p"], [8.4, 49.2, 1, "67% Mo 4d, 22% O 2p"], [10.0, 35.6, 2, "61% C 2p, 27% Mo 4d"], [13.8, 28.2, 4, "55% C 2p, 34% H 1s"], [13.8, 56.0, 2, "48% O 2p"], [14.6, 51.9, 7, "51% O 2p, 29% C 2p"], [14.9, 49.1, 1, "58% O 2p, 34% C 2p"], [15.4, 50.9, 2, "52% O 2p, 34% C 2p"], [17.7, 69.3, 2, "50% O 2p"], [18.2, 62.6, 2, "37% O 2p, 28% C 2s"], [21.6, 34.1, 2, "51% C 2s, 41% H 1s"], [33.4, 77.9, 4, "58% O 2s"], [44.3, 49.5, 3, "97% Mo 4p", "DFT's"], [44.9, 49.4, 3, "97% Mo 4p", "DFT's"], [71.6, 32.9, 2, "95% Mo 4s", "DFT's"], [281.0, 435.4, 6, "99% C 1s", "DFT's"], [524.1, 793.7, 4, "100% O 1s", "DFT's"]], "BEB_cross_section_Å²": {"8 eV": 0.102, "10 eV": 0.978, "12 eV": 2.07, "15 eV": 3.72, "20 eV": 7.23, "30 eV": 12.0, "50 eV": 15.7, "70 eV": 16.6, "100 eV": 16.3, "200 eV": 13.1, "500 eV": 7.83, "1000 eV": 4.78}, "its_peak": {"eV": 76, "Å²": 16.6}, "BEB_rate_coefficient_for_Maxwellian_electrons_m³_per_s": {"kT = 2 eV": 1.1e-15, "kT = 3 eV": 6.1e-15, "kT = 5 eV": 3e-14, "kT = 10 eV": 1.3e-13}, "agreement": "Its first level, at 7.32 eV, is 1% below ωB97M-V's vertical ionisation energy. Its peak is 16% above that on Hartree–Fock's levels, and its rate at kT = 3 eV is 26% above theirs."}, "in_ωB97M-V": {"dipole_moment_D": 5.06, "mean_polarisability_Å³": 13.6}, "atoms_in_ωB97X-D3(BJ)_Å": "Mo 0.000 0.000 0.000; C 0.020 -2.072 0.240; H -0.947 -2.418 -0.171; H 0.806 -2.703 -0.172; H -0.013 -2.236 1.333; C 1.860 0.377 0.200; O 3.000 0.549 0.246; C 0.604 0.133 -1.805; O 1.050 0.171 -2.869", "run_times": ["ωB97X-D3(BJ) relaxations of a neutral species, with its vibrations, and its single points in four functionals and with spin–orbit coupling, and its ions at that structure, its Hartree–Fock orbitals and its dipole in small fields, in PySCF (9 atoms): 1,080 s on 8 vCPUs (AMD EPYC).", "ωB97X-D3(BJ) single points of a neutral and its cation, with the neutral's Hartree–Fock orbitals and G0W0 levels, in PySCF (9 atoms): 106 s on 4 vCPUs (Intel Xeon)."]}